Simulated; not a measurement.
{"series": "A molecule breaks one of a surface atom's bonds (the etchant: HF; the proton's relay: iPrOH; the surface: amorphous SiO₂ with 4.1 OH per nm²; the site: 1; the atom's end groups at first: F; the kind of bond: one to the solid; the earlier steps' gas: HF)", "what_changes": "the number of earlier steps on that atom", "about": "These values are gathered from the members' own records, and the series may have further members that aren't given here. A pair of members is compared in the methods that have both. The methods disagree on it if two put it in opposite orders, each by more than any stated margin, and it's otherwise too close to tell if one is within that margin. Signs are counted likewise. A percentage is null where the mean size is within the margin. Agreement between methods doesn't show that they're right.", "quantities": [{"quantity": "the barrier from the lowest earlier minimum on the surface to the saddle, in eV", "methods_and_checks": ["Plane-wave PAW DFT on slabs in VASP 6.6.1, with no zero-point terms. A learned potential proposed the structures, r²SCAN+rVV10 converged them, and any other method is a single point on those. Where 17 saddles from the same search were set against experiments, mostly for small molecules on silicon and metals, r²SCAN+rVV10's energy from the gas was off by 0.38 eV on average (70% of their mean size), and too low in 16. Against seven measured activation energies of eliminations from silanes, halodisilanes and germanes in the gas, r²SCAN+rVV10 with zero-point terms was off by 0.18 eV on average (8%), and missed our mark on the changes between like reactions (0.28 eV off, or about 100% of their mean size). On those molecules ωB97M-V (7%) and CCSD(T) (5%) met our marks. The highest step of one atom's removal didn't predict the measured activation energies of eight whole etches of Si and SiO₂, and missed our mark. Three of those, all by halogens or their atoms, had a stage for which no path to a stable product was found, and the other five were off by 0.8 eV on average (about 80%). These checks, and any counts of repeated searches, are from calculations in our DFT code, another code. The quickest 26 of 28 steps that were searched afresh in both codes had the same sort of outcome, though in one a search found only a part of the path. Their r²SCAN+rVV10 barriers and other energies differed by a mean 0.018 eV (under 2%), and by at most 0.05 eV but for two reaction energies (0.13 and 0.28 eV), whose searches probably found different products. The other 2 weren't compared. RPBE has no dispersion term, so can put a state that dispersion binds, as it does a large adsorbed molecule, far too high. The methods' agreement is therefore also counted without it. A value “on a cluster” is a hybrid's on the slab, corrected to the named method on a cluster that is cut from it, and so isn't independent of that hybrid's."], "members": [{"member": "0, (*O)₃SiF, bond to *O (a back bond)", "note": "Its own record lists a doubt. It counts from a form of the surface 0.25 eV below the prepared one.", "r²SCAN+rVV10": 0.96, "CCSD(T) on a cluster": 1.21, "HSE06-D3(BJ)": 1.19, "rev-vdW-DF2": 1.02, "RPBE": 1.15, "ωB97M-V on a cluster": 1.07}, {"member": "1, (*O)₂SiF₂, bond to *O (a back bond)", "note": "Its own record lists a doubt.", "r²SCAN+rVV10": 0.59, "CCSD(T) on a cluster": 0.71, "HSE06-D3(BJ)": 0.69, "rev-vdW-DF2": 0.65, "RPBE": 0.87, "ωB97M-V on a cluster": 0.63}, {"member": "2, (*O)SiF₃, bond to *O (a back bond)", "note": "Only a part of the step has a saddle."}], "agreement": {"margin": 0.03, "all methods but CCSD(T) on a cluster and RPBE and ωB97M-V on a cluster": {"on_each_member's_sign": {"agree": 2, "disagree": 0}, "on_each_pair's_order": {"agree": 1, "disagree": 0}}, "all methods": {"on_each_member's_sign": {"agree": 2, "disagree": 0}, "on_each_pair's_order": {"agree": 1, "disagree": 0}}, "HSE06-D3(BJ) against r²SCAN+rVV10": {"on_each_member's_sign": {"agree": 2, "disagree": 0}, "on_each_pair's_order": {"agree": 1, "disagree": 0}, "mean_difference": 0.165, "mean_absolute_difference_as_percent_of_the_mean_size": 21.3, "mean_absolute_difference_in_changes_between_members_as_percent_of_their_mean_size": 35.1}, "rev-vdW-DF2 against r²SCAN+rVV10": {"on_each_member's_sign": {"agree": 2, "disagree": 0}, "on_each_pair's_order": {"agree": 1, "disagree": 0}, "mean_difference": 0.06, "mean_absolute_difference_as_percent_of_the_mean_size": 7.7, "mean_absolute_difference_in_changes_between_members_as_percent_of_their_mean_size": 0.0}, "CCSD(T) on a cluster against r²SCAN+rVV10": {"on_each_member's_sign": {"agree": 2, "disagree": 0}, "on_each_pair's_order": {"agree": 1, "disagree": 0}, "mean_difference": 0.185, "mean_absolute_difference_as_percent_of_the_mean_size": 23.9, "mean_absolute_difference_in_changes_between_members_as_percent_of_their_mean_size": 35.1}, "RPBE against r²SCAN+rVV10": {"on_each_member's_sign": {"agree": 2, "disagree": 0}, "on_each_pair's_order": {"agree": 1, "disagree": 0}, "mean_difference": 0.235, "mean_absolute_difference_as_percent_of_the_mean_size": 30.3, "mean_absolute_difference_in_changes_between_members_as_percent_of_their_mean_size": 24.3}, "ωB97M-V on a cluster against r²SCAN+rVV10": {"on_each_member's_sign": {"agree": 2, "disagree": 0}, "on_each_pair's_order": {"agree": 1, "disagree": 0}, "mean_difference": 0.075, "mean_absolute_difference_as_percent_of_the_mean_size": 9.7, "mean_absolute_difference_in_changes_between_members_as_percent_of_their_mean_size": 18.9}}}, {"quantity": "the largest rise on the whole way from the reactants to the products, any desorption included, in eV", "methods_and_checks": ["Plane-wave PAW DFT on slabs in VASP 6.6.1, with no zero-point terms. A learned potential proposed the structures, r²SCAN+rVV10 converged them, and any other method is a single point on those. Where 17 saddles from the same search were set against experiments, mostly for small molecules on silicon and metals, r²SCAN+rVV10's energy from the gas was off by 0.38 eV on average (70% of their mean size), and too low in 16. Against seven measured activation energies of eliminations from silanes, halodisilanes and germanes in the gas, r²SCAN+rVV10 with zero-point terms was off by 0.18 eV on average (8%), and missed our mark on the changes between like reactions (0.28 eV off, or about 100% of their mean size). On those molecules ωB97M-V (7%) and CCSD(T) (5%) met our marks. The highest step of one atom's removal didn't predict the measured activation energies of eight whole etches of Si and SiO₂, and missed our mark. Three of those, all by halogens or their atoms, had a stage for which no path to a stable product was found, and the other five were off by 0.8 eV on average (about 80%). These checks, and any counts of repeated searches, are from calculations in our DFT code, another code. The quickest 26 of 28 steps that were searched afresh in both codes had the same sort of outcome, though in one a search found only a part of the path. Their r²SCAN+rVV10 barriers and other energies differed by a mean 0.018 eV (under 2%), and by at most 0.05 eV but for two reaction energies (0.13 and 0.28 eV), whose searches probably found different products. The other 2 weren't compared. RPBE has no dispersion term, so can put a state that dispersion binds, as it does a large adsorbed molecule, far too high. The methods' agreement is therefore also counted without it. A value “on a cluster” is a hybrid's on the slab, corrected to the named method on a cluster that is cut from it, and so isn't independent of that hybrid's."], "members": [{"member": "0, (*O)₃SiF, bond to *O (a back bond)", "note": "Its own record lists a doubt. It counts from a form of the surface 0.25 eV below the prepared one.", "r²SCAN+rVV10": 0.96, "CCSD(T) on a cluster": 1.21, "HSE06-D3(BJ)": 1.19, "rev-vdW-DF2": 1.02, "RPBE": 1.15, "ωB97M-V on a cluster": 1.07}, {"member": "1, (*O)₂SiF₂, bond to *O (a back bond)", "note": "Its own record lists a doubt. It includes the relay's own desorption.", "r²SCAN+rVV10": 1.08, "CCSD(T) on a cluster": 1.0, "HSE06-D3(BJ)": 1.08, "rev-vdW-DF2": 1.06, "RPBE": 0.87, "ωB97M-V on a cluster": 1.01}, {"member": "2, (*O)SiF₃, bond to *O (a back bond)", "note": "Its own record lists a doubt. It includes the relay's own desorption.", "r²SCAN+rVV10": 1.23, "CCSD(T) on a cluster": 1.06, "HSE06-D3(BJ)": 1.15, "rev-vdW-DF2": 1.08, "RPBE": 0.55, "ωB97M-V on a cluster": 1.11}], "agreement": {"margin": 0.03, "all methods but CCSD(T) on a cluster and RPBE and ωB97M-V on a cluster": {"on_each_member's_sign": {"agree": 3, "disagree": 0}, "on_each_pair's_order": {"agree": 0, "disagree": 2, "too_close_to_tell": 1}}, "all methods": {"on_each_member's_sign": {"agree": 3, "disagree": 0}, "on_each_pair's_order": {"agree": 0, "disagree": 3}}, "HSE06-D3(BJ) against r²SCAN+rVV10": {"on_each_member's_sign": {"agree": 3, "disagree": 0}, "on_each_pair's_order": {"agree": 1, "disagree": 2}, "mean_difference": 0.05, "mean_absolute_difference_as_percent_of_the_mean_size": 9.5, "mean_absolute_difference_in_changes_between_members_as_percent_of_their_mean_size": 114.8}, "rev-vdW-DF2 against r²SCAN+rVV10": {"on_each_member's_sign": {"agree": 3, "disagree": 0}, "on_each_pair's_order": {"agree": 2, "disagree": 0, "too_close_to_tell": 1}, "mean_difference": -0.0367, "mean_absolute_difference_as_percent_of_the_mean_size": 7.0, "mean_absolute_difference_in_changes_between_members_as_percent_of_their_mean_size": 77.8}, "CCSD(T) on a cluster against r²SCAN+rVV10": {"on_each_member's_sign": {"agree": 3, "disagree": 0}, "on_each_pair's_order": {"agree": 1, "disagree": 2}, "mean_difference": 0.0, "mean_absolute_difference_as_percent_of_the_mean_size": 15.3, "mean_absolute_difference_in_changes_between_members_as_percent_of_their_mean_size": 155.6}, "RPBE against r²SCAN+rVV10": {"on_each_member's_sign": {"agree": 3, "disagree": 0}, "on_each_pair's_order": {"agree": 0, "disagree": 3}, "mean_difference": -0.233, "mean_absolute_difference_as_percent_of_the_mean_size": 33.0, "mean_absolute_difference_in_changes_between_members_as_percent_of_their_mean_size": 322.2}, "ωB97M-V on a cluster against r²SCAN+rVV10": {"on_each_member's_sign": {"agree": 3, "disagree": 0}, "on_each_pair's_order": {"agree": 2, "disagree": 1}, "mean_difference": -0.0267, "mean_absolute_difference_as_percent_of_the_mean_size": 9.2, "mean_absolute_difference_in_changes_between_members_as_percent_of_their_mean_size": 85.2}}}, {"quantity": "the saddle's energy from the gas, in eV", "methods_and_checks": ["Plane-wave PAW DFT on slabs in VASP 6.6.1, with no zero-point terms. A learned potential proposed the structures, r²SCAN+rVV10 converged them, and any other method is a single point on those. Where 17 saddles from the same search were set against experiments, mostly for small molecules on silicon and metals, r²SCAN+rVV10's energy from the gas was off by 0.38 eV on average (70% of their mean size), and too low in 16. Against seven measured activation energies of eliminations from silanes, halodisilanes and germanes in the gas, r²SCAN+rVV10 with zero-point terms was off by 0.18 eV on average (8%), and missed our mark on the changes between like reactions (0.28 eV off, or about 100% of their mean size). On those molecules ωB97M-V (7%) and CCSD(T) (5%) met our marks. The highest step of one atom's removal didn't predict the measured activation energies of eight whole etches of Si and SiO₂, and missed our mark. Three of those, all by halogens or their atoms, had a stage for which no path to a stable product was found, and the other five were off by 0.8 eV on average (about 80%). These checks, and any counts of repeated searches, are from calculations in our DFT code, another code. The quickest 26 of 28 steps that were searched afresh in both codes had the same sort of outcome, though in one a search found only a part of the path. Their r²SCAN+rVV10 barriers and other energies differed by a mean 0.018 eV (under 2%), and by at most 0.05 eV but for two reaction energies (0.13 and 0.28 eV), whose searches probably found different products. The other 2 weren't compared. RPBE has no dispersion term, so can put a state that dispersion binds, as it does a large adsorbed molecule, far too high. The methods' agreement is therefore also counted without it. A value “on a cluster” is a hybrid's on the slab, corrected to the named method on a cluster that is cut from it, and so isn't independent of that hybrid's."], "members": [{"member": "0, (*O)₃SiF, bond to *O (a back bond)", "note": "Its own record lists a doubt. It counts from a form of the surface 0.25 eV below the prepared one.", "r²SCAN+rVV10": -0.58, "CCSD(T) on a cluster": -0.18, "HSE06-D3(BJ)": -0.28, "rev-vdW-DF2": -0.43, "RPBE": 0.75, "ωB97M-V on a cluster": -0.36}, {"member": "1, (*O)₂SiF₂, bond to *O (a back bond)", "note": "Its own record lists a doubt.", "r²SCAN+rVV10": -1.15, "CCSD(T) on a cluster": -0.84, "HSE06-D3(BJ)": -0.94, "rev-vdW-DF2": -1.0, "RPBE": 0.45, "ωB97M-V on a cluster": -0.96}, {"member": "2, (*O)SiF₃, bond to *O (a back bond)", "note": "Only a part of the step has a saddle."}], "agreement": {"margin": 0.03, "all methods but CCSD(T) on a cluster and RPBE and ωB97M-V on a cluster": {"on_each_member's_sign": {"agree": 2, "disagree": 0}, "on_each_pair's_order": {"agree": 1, "disagree": 0}}, "all methods": {"on_each_member's_sign": {"agree": 0, "disagree": 2}, "on_each_pair's_order": {"agree": 1, "disagree": 0}}, "HSE06-D3(BJ) against r²SCAN+rVV10": {"on_each_member's_sign": {"agree": 2, "disagree": 0}, "on_each_pair's_order": {"agree": 1, "disagree": 0}, "mean_difference": 0.255, "mean_absolute_difference_as_percent_of_the_mean_size": 29.5, "mean_absolute_difference_in_changes_between_members_as_percent_of_their_mean_size": 15.8}, "rev-vdW-DF2 against r²SCAN+rVV10": {"on_each_member's_sign": {"agree": 2, "disagree": 0}, "on_each_pair's_order": {"agree": 1, "disagree": 0}, "mean_difference": 0.15, "mean_absolute_difference_as_percent_of_the_mean_size": 17.3, "mean_absolute_difference_in_changes_between_members_as_percent_of_their_mean_size": 0.0}, "CCSD(T) on a cluster against r²SCAN+rVV10": {"on_each_member's_sign": {"agree": 2, "disagree": 0}, "on_each_pair's_order": {"agree": 1, "disagree": 0}, "mean_difference": 0.355, "mean_absolute_difference_as_percent_of_the_mean_size": 41.0, "mean_absolute_difference_in_changes_between_members_as_percent_of_their_mean_size": 15.8}, "RPBE against r²SCAN+rVV10": {"on_each_member's_sign": {"agree": 0, "disagree": 2}, "on_each_pair's_order": {"agree": 1, "disagree": 0}, "mean_difference": 1.46, "mean_absolute_difference_as_percent_of_the_mean_size": 169.4, "mean_absolute_difference_in_changes_between_members_as_percent_of_their_mean_size": 47.4}, "ωB97M-V on a cluster against r²SCAN+rVV10": {"on_each_member's_sign": {"agree": 2, "disagree": 0}, "on_each_pair's_order": {"agree": 1, "disagree": 0}, "mean_difference": 0.205, "mean_absolute_difference_as_percent_of_the_mean_size": 23.7, "mean_absolute_difference_in_changes_between_members_as_percent_of_their_mean_size": 5.3}}}, {"quantity": "the adsorption energy, in eV", "methods_and_checks": ["Plane-wave PAW DFT on slabs in VASP 6.6.1, with no zero-point terms. A learned potential proposed the structures, r²SCAN+rVV10 converged them, and any other method is a single point on those. Where 17 saddles from the same search were set against experiments, mostly for small molecules on silicon and metals, r²SCAN+rVV10's energy from the gas was off by 0.38 eV on average (70% of their mean size), and too low in 16. Against seven measured activation energies of eliminations from silanes, halodisilanes and germanes in the gas, r²SCAN+rVV10 with zero-point terms was off by 0.18 eV on average (8%), and missed our mark on the changes between like reactions (0.28 eV off, or about 100% of their mean size). On those molecules ωB97M-V (7%) and CCSD(T) (5%) met our marks. The highest step of one atom's removal didn't predict the measured activation energies of eight whole etches of Si and SiO₂, and missed our mark. Three of those, all by halogens or their atoms, had a stage for which no path to a stable product was found, and the other five were off by 0.8 eV on average (about 80%). These checks, and any counts of repeated searches, are from calculations in our DFT code, another code. The quickest 26 of 28 steps that were searched afresh in both codes had the same sort of outcome, though in one a search found only a part of the path. Their r²SCAN+rVV10 barriers and other energies differed by a mean 0.018 eV (under 2%), and by at most 0.05 eV but for two reaction energies (0.13 and 0.28 eV), whose searches probably found different products. The other 2 weren't compared. RPBE has no dispersion term, so can put a state that dispersion binds, as it does a large adsorbed molecule, far too high. The methods' agreement is therefore also counted without it. A value “on a cluster” is a hybrid's on the slab, corrected to the named method on a cluster that is cut from it, and so isn't independent of that hybrid's."], "members": [{"member": "0, (*O)₃SiF, bond to *O (a back bond)", "note": "Its own record lists a doubt. It counts from a form of the surface 0.25 eV below the prepared one.", "r²SCAN+rVV10": -1.54, "CCSD(T) on a cluster": -1.38, "HSE06-D3(BJ)": -1.47, "rev-vdW-DF2": -1.45, "RPBE": -0.4, "ωB97M-V on a cluster": -1.43}, {"member": "1, (*O)₂SiF₂, bond to *O (a back bond)", "note": "Its own record lists a doubt.", "r²SCAN+rVV10": -1.74, "CCSD(T) on a cluster": -1.56, "HSE06-D3(BJ)": -1.63, "rev-vdW-DF2": -1.65, "RPBE": -0.42, "ωB97M-V on a cluster": -1.59}, {"member": "2, (*O)SiF₃, bond to *O (a back bond)", "note": "Its own record lists a doubt.", "r²SCAN+rVV10": -1.43, "CCSD(T) on a cluster": -1.22, "HSE06-D3(BJ)": -1.29, "rev-vdW-DF2": -1.31, "RPBE": -0.4, "ωB97M-V on a cluster": -1.28}], "agreement": {"margin": 0.03, "all methods but CCSD(T) on a cluster and RPBE and ωB97M-V on a cluster": {"on_each_member's_sign": {"agree": 3, "disagree": 0}, "on_each_pair's_order": {"agree": 3, "disagree": 0}}, "all methods": {"on_each_member's_sign": {"agree": 3, "disagree": 0}, "on_each_pair's_order": {"agree": 0, "disagree": 0, "too_close_to_tell": 3}}, "HSE06-D3(BJ) against r²SCAN+rVV10": {"on_each_member's_sign": {"agree": 3, "disagree": 0}, "on_each_pair's_order": {"agree": 3, "disagree": 0}, "mean_difference": 0.107, "mean_absolute_difference_as_percent_of_the_mean_size": 6.8, "mean_absolute_difference_in_changes_between_members_as_percent_of_their_mean_size": 22.6}, "rev-vdW-DF2 against r²SCAN+rVV10": {"on_each_member's_sign": {"agree": 3, "disagree": 0}, "on_each_pair's_order": {"agree": 3, "disagree": 0}, "mean_difference": 0.1, "mean_absolute_difference_as_percent_of_the_mean_size": 6.4, "mean_absolute_difference_in_changes_between_members_as_percent_of_their_mean_size": 9.7}, "CCSD(T) on a cluster against r²SCAN+rVV10": {"on_each_member's_sign": {"agree": 3, "disagree": 0}, "on_each_pair's_order": {"agree": 3, "disagree": 0}, "mean_difference": 0.183, "mean_absolute_difference_as_percent_of_the_mean_size": 11.7, "mean_absolute_difference_in_changes_between_members_as_percent_of_their_mean_size": 16.1}, "RPBE against r²SCAN+rVV10": {"on_each_member's_sign": {"agree": 3, "disagree": 0}, "on_each_pair's_order": {"agree": 0, "disagree": 0, "too_close_to_tell": 3}, "mean_difference": 1.16, "mean_absolute_difference_as_percent_of_the_mean_size": 74.1, "mean_absolute_difference_in_changes_between_members_as_percent_of_their_mean_size": 93.5}, "ωB97M-V on a cluster against r²SCAN+rVV10": {"on_each_member's_sign": {"agree": 3, "disagree": 0}, "on_each_pair's_order": {"agree": 3, "disagree": 0}, "mean_difference": 0.137, "mean_absolute_difference_as_percent_of_the_mean_size": 8.7, "mean_absolute_difference_in_changes_between_members_as_percent_of_their_mean_size": 12.9}}}, {"quantity": "the reaction energy, in eV", "methods_and_checks": ["Plane-wave PAW DFT on slabs in VASP 6.6.1, with no zero-point terms. A learned potential proposed the structures, r²SCAN+rVV10 converged them, and any other method is a single point on those. Where 17 saddles from the same search were set against experiments, mostly for small molecules on silicon and metals, r²SCAN+rVV10's energy from the gas was off by 0.38 eV on average (70% of their mean size), and too low in 16. Against seven measured activation energies of eliminations from silanes, halodisilanes and germanes in the gas, r²SCAN+rVV10 with zero-point terms was off by 0.18 eV on average (8%), and missed our mark on the changes between like reactions (0.28 eV off, or about 100% of their mean size). On those molecules ωB97M-V (7%) and CCSD(T) (5%) met our marks. The highest step of one atom's removal didn't predict the measured activation energies of eight whole etches of Si and SiO₂, and missed our mark. Three of those, all by halogens or their atoms, had a stage for which no path to a stable product was found, and the other five were off by 0.8 eV on average (about 80%). These checks, and any counts of repeated searches, are from calculations in our DFT code, another code. The quickest 26 of 28 steps that were searched afresh in both codes had the same sort of outcome, though in one a search found only a part of the path. Their r²SCAN+rVV10 barriers and other energies differed by a mean 0.018 eV (under 2%), and by at most 0.05 eV but for two reaction energies (0.13 and 0.28 eV), whose searches probably found different products. The other 2 weren't compared. RPBE has no dispersion term, so can put a state that dispersion binds, as it does a large adsorbed molecule, far too high. The methods' agreement is therefore also counted without it. A value “on a cluster” is a hybrid's on the slab, corrected to the named method on a cluster that is cut from it, and so isn't independent of that hybrid's."], "members": [{"member": "0, (*O)₃SiF, bond to *O (a back bond)", "note": "Its own record lists a doubt. It counts from a form of the surface 0.25 eV below the prepared one.", "r²SCAN+rVV10": -1.36, "CCSD(T) on a cluster": -1.33, "HSE06-D3(BJ)": -1.35, "rev-vdW-DF2": -1.31, "RPBE": -1.32, "ωB97M-V on a cluster": -1.36}, {"member": "1, (*O)₂SiF₂, bond to *O (a back bond)", "note": "Its own record lists a doubt.", "r²SCAN+rVV10": -0.66, "CCSD(T) on a cluster": -0.55, "HSE06-D3(BJ)": -0.55, "rev-vdW-DF2": -0.59, "RPBE": -0.45, "ωB97M-V on a cluster": -0.58}, {"member": "2, (*O)SiF₃, bond to *O (a back bond)", "note": "Its own record lists a doubt.", "r²SCAN+rVV10": -0.2, "CCSD(T) on a cluster": -0.16, "HSE06-D3(BJ)": -0.15, "rev-vdW-DF2": -0.24, "RPBE": -0.48, "ωB97M-V on a cluster": -0.16}], "agreement": {"margin": 0.03, "all methods but CCSD(T) on a cluster and RPBE and ωB97M-V on a cluster": {"on_each_member's_sign": {"agree": 3, "disagree": 0}, "on_each_pair's_order": {"agree": 3, "disagree": 0}}, "all methods": {"on_each_member's_sign": {"agree": 3, "disagree": 0}, "on_each_pair's_order": {"agree": 2, "disagree": 0, "too_close_to_tell": 1}}, "HSE06-D3(BJ) against r²SCAN+rVV10": {"on_each_member's_sign": {"agree": 3, "disagree": 0}, "on_each_pair's_order": {"agree": 3, "disagree": 0}, "mean_difference": 0.0567, "mean_absolute_difference_as_percent_of_the_mean_size": 7.7, "mean_absolute_difference_in_changes_between_members_as_percent_of_their_mean_size": 8.6}, "rev-vdW-DF2 against r²SCAN+rVV10": {"on_each_member's_sign": {"agree": 3, "disagree": 0}, "on_each_pair's_order": {"agree": 3, "disagree": 0}, "mean_difference": 0.0267, "mean_absolute_difference_as_percent_of_the_mean_size": 7.2, "mean_absolute_difference_in_changes_between_members_as_percent_of_their_mean_size": 9.5}, "CCSD(T) on a cluster against r²SCAN+rVV10": {"on_each_member's_sign": {"agree": 3, "disagree": 0}, "on_each_pair's_order": {"agree": 3, "disagree": 0}, "mean_difference": 0.06, "mean_absolute_difference_as_percent_of_the_mean_size": 8.1, "mean_absolute_difference_in_changes_between_members_as_percent_of_their_mean_size": 6.9}, "RPBE against r²SCAN+rVV10": {"on_each_member's_sign": {"agree": 3, "disagree": 0}, "on_each_pair's_order": {"agree": 2, "disagree": 0, "too_close_to_tell": 1}, "mean_difference": -0.01, "mean_absolute_difference_as_percent_of_the_mean_size": 23.9, "mean_absolute_difference_in_changes_between_members_as_percent_of_their_mean_size": 42.2}, "ωB97M-V on a cluster against r²SCAN+rVV10": {"on_each_member's_sign": {"agree": 3, "disagree": 0}, "on_each_pair's_order": {"agree": 3, "disagree": 0}, "mean_difference": 0.04, "mean_absolute_difference_as_percent_of_the_mean_size": 5.4, "mean_absolute_difference_in_changes_between_members_as_percent_of_their_mean_size": 6.9}}}]}